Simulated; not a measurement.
{"formula": "Ba3MoN4", "space_group": "Pbca", "property": "effective masses", "method": {"name": "r²SCAN without spin–orbit coupling or phonons, as the bare bands' conductivity masses, averaged over each edge's carriers at 300 K", "program": "The DFT code and BoltzTraP2 26.3.1", "known_error": "We have no test on bands as narrow as its holes', whose masses depend strongly on the functional, and whose real carriers often hop as small polarons, while in our tests the electrons' masses of 12 semiconductors were 8% off HSE06's."}, "notes": ["A carrier's mass is the harmonic mean over directions.", "The distance to the next band is the least at one k-point, among the states within 0.1 eV of the edge.", "A density-of-states mass gives the effective density of states at 300 K, and can lie under the conductivity mass where a band isn't parabolic.", "Coordinates of k are in the reciprocal axes of the conventional cell.", "The remaining notes are on the crystal's structure and ground state.", "The gap in r²SCAN is typically 20 to 30% too narrow, by our tests."], "values": {"electron_mass_mₑ": 1.0, "electron_masses_by_direction_mₑ": {"along a": 0.7, "along c": 0.81, "along b": 3.3}, "electron_density_of_states_mass_mₑ": 1.6, "effective_density_of_conduction_states_at_300_K_per_cm3": 5e+19, "conduction_bottom_at": "near k = (0, 0.17, 0)", "distance_to_the_next_conduction_band_eV": 0.0, "hole_mass_mₑ": 9.9, "hole_masses_by_direction_mₑ": {"along c": 6.7, "along a": 12, "along b": 15}, "hole_density_of_states_mass_mₑ": 8.8, "effective_density_of_valence_states_at_300_K_per_cm3": 6.5e+20, "valence_top_at": "near k = (0, 0.17, 0)", "distance_to_the_next_valence_band_eV": 0.0}, "structure": {"cell": {"a": 10.399, "b": 12.175, "c": 10.877}, "sites": [["Ba", "8c", 0.0313, 0.1054, 0.1256], ["Ba", "8c", 0.1252, 0.643, 0.0287], ["Ba", "8c", 0.1997, 0.1192, 0.7213], ["Mo", "8c", 0.198, 0.114, 0.4041], ["N", "8c", 0.0728, 0.0162, 0.3477], ["N", "8c", 0.1209, 0.2186, 0.5036], ["N", "8c", 0.1895, 0.5366, 0.5059], ["N", "8c", 0.2113, 0.6774, 0.273]], "relaxed_in": "r²SCAN", "starting_structure": "a calculated one from the Materials Project"}, "ground_state": {"method": "r²SCAN", "program": "dft", "energy_above_hull_meV_per_atom": 0, "magnetic_order": "none"}, "run_times": {"this_property": ["r²SCAN single point with band energies, 7 runs (64 atoms, 8 k-points): from 18 s (bands at 1 k-point) to 8.7 min (bands at 320 k-points) on 16 vCPUs (AMD EPYC), summing to 24 min.", "BoltzTraP2, band interpolation and Boltzmann transport (64 atoms, 25 bands, 382 irreducible k-points): 9 s on 4 vCPUs (AMD EPYC).", "Together these used 6.5 vCPU-hours."]}}